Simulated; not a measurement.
{"formula": "OsOF5", "space_group": "Pna2_1", "property": "effective masses", "method": {"name": "r²SCAN+rVV10 without spin–orbit coupling or phonons, as the bare bands' conductivity masses, averaged over each edge's carriers at 300 K", "program": "The DFT code and BoltzTraP2 26.3.1"}, "notes": ["A carrier's mass is the harmonic mean over directions.", "The distance to the next band is the least at one k-point, among the states within 0.1 eV of the edge.", "A density-of-states mass is that of one band with both spins which would hold as many carriers.", "Spin–orbit coupling on its heavy atoms can change the masses markedly.", "The moments are held in their order, which a real crystal may have lost at 300 K. Another order, even of nearly the same energy, can halve or double a heavy mass.", "Values are capped at 50 mₑ. A heavier mass is only rough, and the interpolation's noise can make it far too light.", "The remaining notes are on the crystal's structure and ground state.", "Without a U, the gap in r²SCAN+rVV10 of a compound with moments on an open d shell can be several times too narrow.", "With spin–orbit coupling a gap in r²SCAN+rVV10 is usually too narrow, so it needn't be nearer the real one than the gap without.", "The magnetic orders were compared without spin–orbit coupling, which is strong on Os, and can change which is lowest.", "r²SCAN+rVV10 can choose the wrong magnetic order, or give one to a crystal that really has none."], "caution": "Some of these results are doubtful; see the notes after them.", "values": {"electron_mass_mₑ": 27, "electron_masses_by_direction_mₑ": {"along c": 21, "along b": 27, "along a": 36}, "electron_density_of_states_mass_mₑ": 11, "effective_density_of_conduction_states_at_300_K_per_cm3": 9.1e+20, "conduction_bottom_at": "Γ", "distance_to_the_next_conduction_band_of_its_spin_eV": 0.0, "distance_to_the_conduction_bottom_of_the_other_spin_eV": 0.05, "hole_mass_mₑ": 40, "hole_masses_by_direction_mₑ": {"along c": 21, "along b": "over 50", "along a": "over 50"}, "hole_density_of_states_mass_mₑ": 16, "effective_density_of_valence_states_at_300_K_per_cm3": 1.6e+21, "valence_top_at": "Γ", "distance_to_the_next_valence_band_of_its_spin_eV": 0.0, "distance_to_the_valence_top_of_the_other_spin_eV": 2.03}, "structure": {"cell": {"a": 9.044, "b": 4.834, "c": 8.332}, "sites": [["Os", "4a", 0.1305, 0.0751, 0], ["O", "4a", 0.2357, 0.9343, 0.1418], ["F", "4a", -0.0001, 0.7818, 0.9858], ["F", "4a", 0.0022, 0.2524, 0.139], ["F", "4a", 0.013, 0.2317, 0.838], ["F", "4a", 0.2377, 0.4009, 0.9847], ["F", "4a", 0.2385, 0.9317, 0.8303]], "relaxed_in": "r²SCAN+rVV10", "starting_structure": "a measured one from the Crystallography Open Database"}, "ground_state": {"method": "r²SCAN+rVV10", "program": "dft", "energy_above_hull_meV_per_atom": 0, "magnetic_order": "ferromagnetic", "kind_of_order_is_decided_in_this_method": false}, "notes_on_the_results": {"notes": ["Holes, whose edge lies at Γ: 21.2 mₑ along c, 61 along b and 86 along a, with a harmonic mean of 39.9. Their density-of-states mass, that of one band with both spins which would hold as many carriers as all their valleys do, is 15.9 mₑ. At the edge's own wavevector, the next band of its spin lies 0.07 eV lower. Among the states within 0.1 eV of the edge, that vertical distance falls to zero. The other spin's edge lies about 2.03 eV lower.", "The gap of these bands, 1.28 eV, is well under HSE06's, 2.77, so their edges may be other states than the real ones, or have other shapes.", "The remaining notes are on the crystal's structure and ground state.", "Its volume ends 6% smaller than in the measured structure from which it began. The calculation leaves out thermal and zero-point expansion.", "The magnetic order is undecided, since the lowest states are too close to rank with confidence.", "The gap depends on the order: in r²SCAN+rVV10 and on the same k-points, another state, with opposed spins and no net moment, has a gap that is 0.06 eV wider."], "on_the_method": {"known_error": "We have no test on magnets or on crystals of molecules or on bands as narrow as its electrons' and holes', whose masses depend strongly on the functional, and whose real carriers often hop as small polarons."}}, "run_times": {"this_property": ["r²SCAN+rVV10 single point with band energies, 6 runs (28 atoms, 108 k-points, spin-polarised): from 18 s (bands at 1 k-point) to 7.5 min (bands at 320 k-points) on 16 vCPUs, summing to 12 min.", "BoltzTraP2, band interpolation and Boltzmann transport (28 atoms, 22 bands, 113 irreducible k-points): 8 s on 4 vCPUs (Intel Xeon).", "Together these used 3.3 vCPU-hours."]}}